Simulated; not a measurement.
{"formula": "Mg4Ag", "space_group": "R-3m", "property": "relaxed structure and formation energy", "method": {"name": "r²SCAN", "program": "dft", "known_error": "On alloys and other crystals with few anions or none in our tests, it missed measured formation enthalpies by 0.05 eV per atom and volumes by 1.5% on average. Its competing phases and elements may have used any of our builds. Put on one zero, their energies agreed within 0.13 meV per atom in nine of ten, but about one magnetic run in fifty ended in another state."}, "notes": ["A learned potential took the relaxation's first steps, and DFT finished it. No distortion of lower symmetry was looked for, except any that an order of spins or orbitals brings, so the crystal may be unstable against one.", "The hull is built from a list of measured and predicted phases of these elements, in the same method. Most of those were relaxed by a learned potential and then loosely by DFT, which in a few left the potential's cell as it was.", "In our tests the cohesive energies of 22 transition metals missed by 0.4 eV per atom on average, and a compound carries its elements' errors in proportion.", "The states at the Fermi level are averaged over about 0.1 eV.", "A label such as Mg1 counts that element's sites, in the structure's order.", "The formation energy is relative to hcp Mg and fcc Ag."], "structure": {"cell": {"a": 3.133, "c": 37.052}, "sites": [["Mg", "6c", 0, 0, 0.2019], ["Mg", "6c", 0, 0, 0.3941], ["Ag", "3a", 0, 0, 0]], "relaxed_in": "r²SCAN", "before_relaxation": {"source": "a calculated one from the Alexandria database", "space_group": "R-3m", "cell": {"a": 3.151, "c": 37.448}, "sites": [["Mg", "6c", 0, 0, 0.2024], ["Mg", "6c", 0, 0, 0.3941], ["Ag", "3a", 0, 0, 0]]}}, "values": {"formation_energy_eV_per_atom": -0.014, "energy_above_hull_meV_per_atom": 96, "cohesive_energy_eV_per_atom": 1.96, "band_gap_eV": 0.0, "states_at_fermi_level_per_eV_per_atom": 0.39, "unenhanced_sommerfeld_coefficient_mJ_per_K2_per_mol_of_atoms": 0.91, "density_g_per_cm3": 3.24, "volume_Å3_per_atom": 20.99, "magnetic_order": "none", "dimensions_of_bonding": 3, "is_polar": false, "nearest_neighbours_Å": {"Mg–Ag": 2.89, "Mg–Mg": 3.13}, "neighbours": {"Mg1": "12 Mg (6 at 3.13, 3 at 3.17 and 3 at 3.18 Å) [cuboctahedron]", "Mg2": "3 Ag at 2.89 Å and 9 Mg (6 at 3.13 and 3 at 3.18 Å) [cuboctahedron]", "Ag": "6 Mg at 2.89 Å and 6 Ag at 3.13 Å [cuboctahedron]"}, "lowest_mixture_of_other_formulas": [{"formula": "Mg26Ag7", "space_group": "Fm-3", "share_of_atoms": 0.943, "formation_energy_eV_per_atom": -0.117, "structure_is_from": "the Materials Project"}, {"formula": "Mg", "share_of_atoms": 0.057}], "energy_above_that_mixture_meV_per_atom": 96}, "notes_on_the_results": {"notes": ["Another structure of this formula, one from Alexandria in space group I4/m, lies 60 meV per atom below the crystal. That structure has a formation energy of −0.074 eV per atom and 20.5 Å³ per atom, and is listed with 5 atoms in its primitive cell. On its own mesh of k-points, that structure's gap is zero in r²SCAN.", "No moments survive from a start with parallel spins."]}, "run_times": {"relaxation_and_ground_state": ["The learned potential PET-MAD, first guess at the structure, which DFT may not use (5 atoms): 8 s on 4 vCPUs (AMD EPYC).", "r²SCAN single point, 4 runs (5 atoms): from 6 s (361 k-points, light settings) to 14 s (1,024 k-points) on 4 vCPUs (Intel Xeon), summing to 37 s.", "r²SCAN relaxation (5 atoms, 361 k-points, 5 steps): 12 s on 4 vCPUs (Intel Xeon).", "r²SCAN single point with band energies (5 atoms, 512 k-points, bands at 228 k-points): 17 s on 4 vCPUs (Intel Xeon).", "Together these used 4.9 vCPU-minutes."]}}